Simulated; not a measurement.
{"property": "binding of a point defect to a dislocation", "host": "AlN", "host_structure": "wurtzite", "dislocation": "threading edge (a-type) dislocation", "burgers_vector": "1/3⟨11-20⟩, 3.11 Å long", "line": "[0001]", "glide_plane": "{1-100}", "form": "4 ring (rings as seen along the line)", "defect": "C in place of N", "series": ["Substitutes for N, and its vacancy, at the threading edge (a-type) dislocation (4 ring) in AlN, by defect", "C in place of N at the dislocations of AlN, by dislocation"], "definition": "The defect's energy in the perfect crystal less that at its best place found at the core, each over the same cell without it, so that a positive value means attraction. The defect is defined by the atoms added and removed, and may take any shape. The main value has the Fermi level at the middle of each method's own gap, and on each side the charge that HSE06 makes stable there, among those found. The cores' own bands keep their filling.", "cell": "A periodic cell of 680 atoms, 10.0 Å long along the line, has two straight dislocations of opposite sign. Each lies 18 Å from the nearest other, and the cell was strained to cancel its mean stress, except along the line. One dislocation takes the defect.", "method": "Plane-wave PAW DFT in our DFT code, at 0 K, with no vibrations or spin–orbit coupling. Every run has a cutoff of 330 eV (the middle of its fade, and below the program's default for many elements) and Gaussian smearing of 0.01 eV. r²SCAN relaxed the structures, at its own lattice. The values in HSE06 and a dielectric-dependent r²SCAN hybrid (23.6% exact exchange, which is 1/ε∞ in r²SCAN) are single points on those. Each supercell's energy follows our DFT code's search for lower electronic states, magnetic ones included. The reference is a perfect supercell of 672 atoms with the same length along the line. Forces are under 0.02 eV/Å, at the k-point (¼, ¼, ¼). Charged cells have Kumagai and Oba's correction, with r²SCAN's static permittivity (a mean of 8.2), and the two cells are aligned by the potential at the atoms farthest from the cores. A charge counts only where our own test finds its carriers bound to the defect, and not spread through the cell or along a core. A carrier that only a hybrid's own relaxation would trap is missed.", "search": "At the core the learned potential PET-MAD made 62 relaxations, from unlike sites and from random leaps. At each charge of the main search another learned potential relaxed 42 starts. DFT relaxed 27 structures: the lowest of those and some sites picked for their strain or bonding, and at other charges its own lowest and some with a bond opened. The perfect crystal was searched likewise, with 6 in DFT.", "known_errors": "This kind of calculation missed its small check against measurements. In Si, r²SCAN binds neutral O 44% and neutral B 90% more strongly than measured, and neutral Au 53% more weakly, though measurements average over sites. A weaker check of sites, mostly against images of nitride alloys, passed with 9 of 10: in eight cases in GaN, AlN and diamond (four from one experiment) r²SCAN puts the solute on the observed side of the core, as its size alone would, and in GaN it picks the dislocation that gathers more Al, but not the one that gathers more Mg. Binding energies in other hosts, and the charge levels, are unchecked. In 15 repeats, a cell with 1.8 times the atoms changed r²SCAN's binding by 0.025 eV (3%) on average, and by up to 0.08 eV (20%) for a charged dopant in GaAs. In 5, a longer line changed it by 0.016 eV (1%) on average. In 29 random cases, two searches from different seeds, one twice as wide and neither with exchanges of atoms, gave main values within 0.05 eV in 25. For a vacancy and an interstitial in SiC they differed by 0.6 and 0.7 eV (19 and 66%). In 6 cases the energy at some charge differed by over 0.1 eV, so the other charges and the levels are less sure. On 67 bindings in 14 semiconductors, r²SCAN in VASP differed by 0.024 eV (2%) on average, and at most by 0.18 eV (43%), for Cu in InP. That leaves out five in which VASP ended in another spin state, and those in which it gave no value. In 58 tests of r²SCAN, PBEsol and RPBE on small cells, these settings gave forces within 0.5% of those at 600 eV with the default cores.", "doubts": ["Some of these results are doubtful; see the notes after them."], "charge": {"at_the_core": -1, "in_the_perfect_crystal": -1}, "binding_energy_eV": {"r²SCAN": 1.97, "HSE06": 1.97, "dielectric-dependent r²SCAN hybrid": 2.05}, "agreement": "All find attraction. They span 0.08 eV, or 4% of their mean size.", "by_charge": {"+3": {"r²SCAN at the core": "1 N at 1.23 Å, 0.0 μB", "r²SCAN in the perfect crystal": "leaves holes in a band"}, "+2": {"r²SCAN at the core": "1 N at 1.23 Å, 1.0 μB", "r²SCAN in the perfect crystal": "not calculated"}, "+1": {"r²SCAN at the core": "1 N at 1.47 Å, 0.0 μB", "r²SCAN in the perfect crystal": "4 Al at 1.97–2.11 Å, 2.0 μB", "binding_eV": {"r²SCAN": 2.79, "HSE06": 3.01}}, "0": {"r²SCAN at the core": "5 Al at 2.12–2.31 Å, 1.0 μB", "r²SCAN in the perfect crystal": "4 Al at 1.93–2.03 Å, 1.0 μB", "binding_eV": {"r²SCAN": 1.75}}, "−1": {"r²SCAN at the core": "5 Al at 2.08–2.16 Å, 0.0 μB", "r²SCAN in the perfect crystal": "4 Al at 1.89–1.91 Å, 0.0 μB", "binding_eV": {"r²SCAN": 1.97, "HSE06": 1.97}}}, "charge_levels": {"about": "Transitions between the charges that count, in eV above the perfect crystal's valence edge, so with no shallow, hydrogen-like ones. HSE06 has only the charges that r²SCAN makes stable, or nearly so, in or near its gap, at the core or in the crystal. The core's are given only within the window in which the clean core stays neutral, as judged by the clean array's bands and by opening a bond to trap two carriers, with like trials of one. Here it's narrowed by a deeper trap, which separate runs found by relaxing a guest's charged form without the guest.", "r²SCAN": {"crystal's_gap": 4.91, "in_the_perfect_crystal": {"+1/0": 0.23, "0/−1": 1.21}, "window": [0.56, 3.09], "at_the_core": {"+3/−1": 1.16}, "binding_eV_with_the_Fermi_level_at_the_window's_ends": [3.71, 1.97]}, "HSE06": {"crystal's_gap": 5.59, "in_the_perfect_crystal": {"+1/0": 0.68, "0/−1": 1.67}, "window": [0.63, 3.72], "at_the_core": {"+3/−1": 1.75}, "binding_eV_with_the_Fermi_level_at_the_window's_ends": [5.34, 1.97]}}, "by_place": {"about": "r²SCAN's binding at each unlike place that it relaxed, with the charge −1 there and in the perfect crystal. It leaves out 1 where the defect didn't hold that charge or the other dislocation changed, which may be lower.", "columns": ["x from the core's middle (Å)", "y", "the clean site's volume (% over the crystal's)", "nearest atoms", "binding (eV)"], "rows": [[0.0, 0.3, 16.3, "5 Al at 2.08–2.16 Å", 1.97], [11.7, -1.6, -0.8, "4 Al at 1.88–1.90 Å", -0.04, "between the dislocations"], [0.0, -2.5, -9.5, "4 Al at 1.82–1.87 Å", -0.53], [-1.2, 0.4, -3.1, "1 N at 1.45 Å", -1.57]]}, "structures_in_r²SCAN": {"about": "Of the main states. Atoms are given in Å from the guest, with z along the line, and at the core y normal to {1-100}. The crystal's nearest neighbours are 1.89 Å apart. A Löwdin charge depends on its basis, and suits only a comparison of the two places.", "clean_core": {"period_ang": 4.98, "in_4.98_ang_of_line": {"rings_of_3_4_5_or_7_atoms": {"4": 2}, "atoms_without_their_four_usual_neighbours": {"Al bonded to 5 N": 1, "N bonded to 5 Al": 1}}, "shortest_and_longest_bonds_ang": {"Al–N": [1.82, 2.23]}, "least_and_greatest_bond_angle_deg": [71, 149]}, "at_the_core": {"ang_from_the_core's_middle": 0.3, "side": "level with its middle", "clean_site's_Voronoi_volume_percent_over_the_crystal's": 16.3, "clean_site's_neighbours": {"Al": 5}, "electron's_potential_energy_at_the_clean_site_over_the_far_atoms'_eV": -0.99, "nearest_atoms": "5 Al at 2.08–2.16 Å", "ang_off_its_site": 0.06, "host_atoms_that_moved_over_0.3_bonds": 0, "Lowdin_charge_e": -1.06, "moment_added_to_the_cell_muB": 0.0, "charge_correction_eV": 0.06, "atoms": ["C 0.00 0.00 0.00", "Al 0.02 -0.09 -2.08", "Al 1.73 1.11 0.51", "Al -1.74 1.12 0.52", "Al -1.23 -1.68 0.49", "Al 1.25 -1.69 0.49", "Al 0.01 -0.10 2.80", "N 0.01 -2.87 -0.17", "N -1.28 -1.64 2.37", "N 1.30 -1.65 2.37", "N 1.80 1.10 2.43", "N -1.82 1.12 2.42", "N 1.79 1.10 -2.60", "N -1.28 -1.62 -2.65", "N -1.82 1.12 -2.60", "N 1.30 -1.64 -2.64", "N 1.69 2.93 -0.09"]}, "in_the_perfect_crystal": {"nearest_atoms": "4 Al at 1.89–1.91 Å", "ang_off_its_site": 0.01, "host_atoms_that_moved_over_0.3_bonds": 0, "Lowdin_charge_e": -1.23, "moment_added_to_the_cell_muB": 0.0, "charge_correction_eV": 0.06, "atoms": ["C 0.00 0.00 0.00", "Al -1.56 0.90 0.57", "Al 1.56 0.90 0.57", "Al 0.00 -1.80 0.57", "Al 0.00 0.00 -1.91", "Al 0.00 0.00 2.98", "N -1.59 0.92 2.49", "N 1.59 0.92 2.49", "N 0.00 -1.83 2.49", "N -1.57 0.90 -2.55", "N 0.00 -1.81 -2.55", "N 1.57 0.90 -2.55", "N 3.15 0.01 -0.02", "N 1.58 2.72 -0.02", "N 1.57 -2.73 -0.02", "N -3.15 0.01 -0.02", "N -1.58 2.72 -0.02", "N -1.57 -2.73 -0.02"]}}, "notes_on_the_results": {"doubts": ["With the guest replaced by N again, with or without one displaced atom put back on its site, the dislocation relaxed up to 0.46 eV below the clean cell in r²SCAN. In every method such a fall is taken off the binding of each state whose core has changed in that way, which the main one's hasn't. A state that is only about halfway there is unsure by the whole fall, and a level includes any difference between its two charges' falls."]}, "run_times": ["r²SCAN relaxation of the host alone in the dipole's cell, with a search for lower electronic states, in our DFT code (680 atoms): 462 s on 16 vCPUs (AMD EPYC).", "a search of a defect's sites and shapes, with the learned potential PET-MAD, 2 runs (672 to 680 atoms): 259 to 324 s each on 16 vCPUs (AMD EPYC, Intel Xeon).", "r²SCAN relaxation of the defect in the dipole's cell, with a search for lower electronic states, in our DFT code, 27 runs (680 atoms): 23 to 347 s each on one H100.", "relaxations with a learned potential, and not DFT, 9 runs (672 to 680 atoms): 6 to 21 s each on one shared H100.", "r²SCAN relaxation of the host after the guest has left, in the dipole's cell, with a search for lower electronic states, in our DFT code, 10 runs (680 atoms): 24 to 35 s each on one H100.", "HSE06 single point of the defect in the dipole's cell, with a search for lower electronic states, in our DFT code, 3 runs (680 atoms): 40 to 206 s each on one H100.", "HSE06 single point of the host alone in the dipole's cell, with a search for lower electronic states, in our DFT code (680 atoms): 38 s on one H200.", "HSE06 single point of the host after the guest has left, in the dipole's cell, with a search for lower electronic states, in our DFT code (680 atoms): 39 s on one H100.", "r²SCAN relaxation of carriers that the clean core traps, in the dipole's cell, with a search for lower electronic states, in our DFT code, 4 runs (680 atoms): 784 to 5,592 s each on 16 vCPUs (AMD EPYC, Intel Xeon).", "r²SCAN relaxation of the host after the guest has left, in the dipole's cell, with a search for lower electronic states, in our DFT code (680 atoms): 2,333 s on 16 vCPUs (Intel Xeon).", "HSE06 single point of carriers that the clean core traps, in the dipole's cell, with a search for lower electronic states, in our DFT code (680 atoms): 1,411 s on 32 vCPUs (Intel Xeon).", "HSE06 single point of the host after the guest has left, in the dipole's cell, with a search for lower electronic states, in our DFT code (680 atoms): 1,830 s on 32 vCPUs (Intel Xeon).", "dielectric-dependent r²SCAN hybrid single point of the defect in the dipole's cell, with a search for lower electronic states, in our DFT code (680 atoms): 54 s on one H100.", "dielectric-dependent r²SCAN hybrid single point of the host alone in the dipole's cell, with a search for lower electronic states, in our DFT code (680 atoms): 60 s on one H200.", "r²SCAN relaxation of the host alone in the perfect supercell, with a search for lower electronic states, in our DFT code (672 atoms): 371 s on 16 vCPUs (AMD EPYC).", "r²SCAN relaxation of the defect in the perfect supercell, with a search for lower electronic states, in our DFT code, 6 runs (672 atoms): 23 to 490 s each on one H100.", "HSE06 single point of the defect in the perfect supercell, with a search for lower electronic states, in our DFT code, 3 runs (672 atoms): 40 to 107 s each on one H100.", "HSE06 single point of the host alone in the perfect supercell, with a search for lower electronic states, in our DFT code (672 atoms): 45 s on one H200.", "dielectric-dependent r²SCAN hybrid single point of the defect in the perfect supercell, with a search for lower electronic states, in our DFT code (672 atoms): 52 s on one H100.", "dielectric-dependent r²SCAN hybrid single point of the host alone in the perfect supercell, with a search for lower electronic states, in our DFT code (672 atoms): 54 s on one H200."]}